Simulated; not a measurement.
{"series": "Capture at the levels of Tc_Si in SiGe, ordered as zinc blende (the real alloy is random)", "what_changes": "the charge", "about": "These values are gathered from the members' own records, and the series may have further members that aren't given here. A pair of members is compared in the methods that have both. The methods disagree on it if two put it in opposite orders, each by more than any stated margin, and it's otherwise too close to tell if one is within that margin. Signs are counted likewise. A percentage is null where the mean size is within the margin. Agreement between methods doesn't show that they're right.", "quantities": [{"quantity": "the level above the valence band, in eV", "methods_and_checks": ["DFT, in supercells of 120 to 224 sites, with the screened hybrid HSE06, r²SCAN with 1/ε∞ of exact exchange (DD-r²SCAN), the middle-range hybrid HISS and plain r²SCAN. Each has its own band edges and its own curves, along the line between the two charges' minima. A small v is a vacancy. HSE06's levels passed their lab check, missing 55 measured ones, mostly in Si, Ge and GaN, by 0.13 eV on average (10% of the gap), while HISS's and r²SCAN's failed it. HSE06's differences within a host missed by 0.14 eV, nearly their own mean size, its only three in oxides were about 0.4 eV too shallow, and no gate oxide or silicon nitride was checked."], "members": [{"member": "(+1/0)", "note": "It's outside the gap in r²SCAN.", "HSE06": 0.03, "DD-r²SCAN": 0.07, "HISS": 0.25, "r²SCAN": -0.1}, {"member": "(0/-1)", "HSE06": 0.43, "DD-r²SCAN": 0.42, "HISS": 0.69, "r²SCAN": 0.22}], "agreement": {"margin": 0.03, "all methods": {"on_each_pair's_order": {"disagree": 0}}, "DD-r²SCAN against HSE06": {"on_each_member's_sign": {"disagree": 0}, "on_each_pair's_order": {"disagree": 0}, "mean_difference": 0.015, "mean_absolute_difference_as_percent_of_the_mean_size": 10.9, "mean_absolute_difference_in_changes_between_members_as_percent_of_their_mean_size": 12.5}, "HISS against HSE06": {"on_each_member's_sign": {"disagree": 0}, "on_each_pair's_order": {"disagree": 0}, "mean_difference": 0.24, "mean_absolute_difference_as_percent_of_the_mean_size": 104.3, "mean_absolute_difference_in_changes_between_members_as_percent_of_their_mean_size": 10.0}, "r²SCAN against HSE06": {"on_each_member's_sign": {"disagree": 0}, "on_each_pair's_order": {"disagree": 0}, "mean_difference": -0.17, "mean_absolute_difference_as_percent_of_the_mean_size": 73.9, "mean_absolute_difference_in_changes_between_members_as_percent_of_their_mean_size": 20.0}}}, {"quantity": "the mean of the two charges' relaxation energies, in eV", "methods_and_checks": ["DFT, in supercells of 120 to 224 sites, with the screened hybrid HSE06, r²SCAN with 1/ε∞ of exact exchange (DD-r²SCAN), the middle-range hybrid HISS and plain r²SCAN. Each has its own band edges and its own curves, along the line between the two charges' minima. A small v is a vacancy. These missed their lab check: 20 in HSE06, mostly in GaN, were too large by 0.17 eV on average (53% of their mean), as an offset and not a factor, though changes within a host were good to 28%."], "members": [{"member": "(+1/0)", "HSE06": 0.07, "DD-r²SCAN": 0.07, "HISS": 0.08, "r²SCAN": 0.06}, {"member": "(0/-1)", "HSE06": 0.06, "DD-r²SCAN": 0.06, "HISS": 0.06, "r²SCAN": 0.05}], "agreement": {"margin": 0.03, "all methods": {"on_each_member's_sign": {"agree": 2, "disagree": 0}, "on_each_pair's_order": {"agree": 0, "disagree": 0}}, "DD-r²SCAN against HSE06": {"on_each_member's_sign": {"agree": 2, "disagree": 0}, "on_each_pair's_order": {"agree": 0, "disagree": 0}, "mean_difference": 0.0, "mean_absolute_difference_as_percent_of_the_mean_size": 0.0, "mean_absolute_difference_in_changes_between_members_as_percent_of_their_mean_size": null}, "HISS against HSE06": {"on_each_member's_sign": {"agree": 2, "disagree": 0}, "on_each_pair's_order": {"agree": 0, "disagree": 0}, "mean_difference": 0.005, "mean_absolute_difference_as_percent_of_the_mean_size": 7.7, "mean_absolute_difference_in_changes_between_members_as_percent_of_their_mean_size": null}, "r²SCAN against HSE06": {"on_each_member's_sign": {"agree": 2, "disagree": 0}, "on_each_pair's_order": {"agree": 0, "disagree": 0}, "mean_difference": -0.01, "mean_absolute_difference_as_percent_of_the_mean_size": 15.4, "mean_absolute_difference_in_changes_between_members_as_percent_of_their_mean_size": null}}}, {"quantity": "the classical barrier to capturing an electron, in eV, where the level is in the gap and the curves give one under 2.5", "methods_and_checks": ["DFT, in supercells of 120 to 224 sites, with the screened hybrid HSE06, r²SCAN with 1/ε∞ of exact exchange (DD-r²SCAN), the middle-range hybrid HISS and plain r²SCAN. Each has its own band edges and its own curves, along the line between the two charges' minima. A small v is a vacancy. These missed their lab check: half of 16 in HSE06 were 0.12 to 2.3 eV where the measured activation energy is under 0.09, so a high one doesn't show that the real capture is slow."], "members": [{"member": "(+1/0)"}, {"member": "(0/-1)"}]}, {"quantity": "the classical barrier to capturing a hole, in eV, where the level is in the gap and the curves give one under 2.5", "methods_and_checks": ["DFT, in supercells of 120 to 224 sites, with the screened hybrid HSE06, r²SCAN with 1/ε∞ of exact exchange (DD-r²SCAN), the middle-range hybrid HISS and plain r²SCAN. Each has its own band edges and its own curves, along the line between the two charges' minima. A small v is a vacancy. These missed their lab check: half of 16 in HSE06 were 0.12 to 2.3 eV where the measured activation energy is under 0.09, so a high one doesn't show that the real capture is slow."], "members": [{"member": "(+1/0)", "HSE06": 0.01, "DD-r²SCAN": 0.0}, {"member": "(0/-1)", "note": "HSE06's, HISS's and r²SCAN's rest on an extended curve."}]}]}